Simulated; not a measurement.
{"formula": "Zn2Ga3Al4", "space_group": "C2/m", "property": "electric field gradients and quadrupole couplings", "method": {"name": "r²SCAN", "program": "dft", "known_error": "In our tests on 74 crystals, 83 quadrupole couplings of various elements lay typically 10% from the measured ones, and within 25% four times in five, though small ones can be far off."}, "notes": ["The gradients are for atoms at rest. Vzz is the tensor's principal value of largest size. A coupling is the size of eQVzz/h, for the isotope's tabulated quadrupole moment Q (Stone, IAEA, INDC(NDS)-0833, 2021). A site's number counts its element's sites in the structure's order."], "caution": "Some of these results are doubtful; see the notes after them.", "values": {"sites": {"Zn": {"Vzz_1e21_V_per_m2": -0.71, "asymmetry": 0.8, "isotope": "67Zn", "quadrupole_coupling_size_MHz": 2.1, "highest_NQR_line_MHz": 0.575}, "Ga1": {"Vzz_1e21_V_per_m2": 3.44, "asymmetry": 0.85, "isotope": "69Ga", "quadrupole_coupling_size_MHz": 14.2, "highest_NQR_line_MHz": 7.92}, "Ga2": {"Vzz_1e21_V_per_m2": -1.29, "asymmetry": 0.56, "isotope": "69Ga", "quadrupole_coupling_size_MHz": 5.33, "highest_NQR_line_MHz": 2.8}, "Al1": {"Vzz_1e21_V_per_m2": 0.16, "asymmetry": 0.26, "Vzz_axis": "at 55° to its shortest bond (to Ga)", "isotope": "27Al", "quadrupole_coupling_size_MHz": 0.564, "highest_NQR_line_MHz": 0.167}, "Al2": {"Vzz_1e21_V_per_m2": -0.44, "asymmetry": 0.2, "Vzz_axis": "at 80° to its shortest bond (to Ga)", "isotope": "27Al", "quadrupole_coupling_size_MHz": 1.55, "highest_NQR_line_MHz": 0.46}}}, "structure": {"cell": {"a": 12.091, "b": 4.012, "c": 6.296, "beta": 109.32}, "sites": [["Zn", "4i", 0.3302, 0, 1.0003], ["Ga", "2a", 0, 0, 0], ["Ga", "4i", 0.1153, 0, 0.6669], ["Al", "4i", 0.2212, 0, 0.3294], ["Al", "4i", 0.4462, 0, 0.6724]], "relaxed_in": "r²SCAN", "starting_structure": "a calculated one from the Alexandria database"}, "ground_state": {"method": "r²SCAN", "program": "dft", "energy_above_hull_meV_per_atom": 80, "magnetic_order": "none"}, "notes_on_the_results": {"notes": ["At Al1, a coarser mesh of k-points changes the gradient by 19%.", "At Al2, a coarser mesh of k-points changes the gradient by 5%.", "By Löwdin's projections, Al1's p orbital along the axis of Vzz holds 0.70 electrons, and the two across it 0.75 each on average; Al2's p orbital along the axis of Vzz holds 0.72 electrons, and the two across it 0.66 each on average. These counts move charge from anions to cations, so they compare only between sites with like neighbours, and to about 0.03 electron. In our tests an imbalance of under 0.2 electron followed the gradient poorly.", "At Zn, Ga1 and Ga2, a coarser mesh of k-points may change the gradient by up to a quarter, or by 0.04 × 10²¹ V/m² where it is small.", "Where the asymmetry is near 1, Vzz's sign and axis say little."]}, "run_times": {"this_property": ["r²SCAN single point with electric field gradients, 2 runs (9 atoms): 21 s (1,470 k-points) and 31 s (2,640 k-points) on 16 vCPUs (AMD EPYC).", "r²SCAN single point (9 atoms, 640 k-points): 13 s on 16 vCPUs (AMD EPYC).", "Together these used 17 vCPU-minutes."]}}